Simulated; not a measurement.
{"formula": "Ac2CuUS6", "space_group": "C2/m", "property": "effective masses", "method": {"name": "r²SCAN without spin–orbit coupling or phonons, as the bare bands' conductivity masses, averaged over each edge's carriers at 300 K", "program": "The DFT code and BoltzTraP2 26.3.1"}, "notes": ["A carrier's mass is the harmonic mean over directions.", "The distance to the next band is the least at one k-point, among the states within 0.1 eV of the edge.", "The masses are averaged over magnetic domains.", "The moments are held in their order, which a real crystal may have lost at 300 K. Another order, even of nearly the same energy, can halve or double a heavy mass.", "In reality an actinide's 5f bands are much changed by spin–orbit coupling and by correlation, which are left out, so the figures for any edge that is made of them are only a rough guide.", "The remaining notes are on the crystal's structure and ground state.", "A partly filled 5f shell has several states in r²SCAN, and a calculation can end in one that is up to 0.1 eV per atom above the lowest, with another gap and another ranking of the magnetic orders.", "The ground state's moments on uranium are the spins alone, without the orbital moments that spin–orbit coupling brings. The real moments on uranium, and their order, may be quite different, or they may vanish.", "r²SCAN puts the filled 5f levels of uranium too high and the empty ones too low, so the real gap may be much wider than r²SCAN's.", "r²SCAN can choose the wrong magnetic order, or give one to a crystal that really has none."], "caution": "Some of these results are doubtful; see the notes after them.", "values": {"electron_mass_mₑ": 5.1, "electron_masses_by_direction_mₑ": {"at 23° from the normal to the ab plane": 2.8, "along b": 7.9, "at 3° from [10−1]": 10}, "electron_density_of_states_mass_mₑ": 6.7, "effective_density_of_conduction_states_at_300_K_per_cm3": 4.3e+20, "distance_to_the_next_conduction_band_of_its_spin_eV": 0.01, "hole_mass_mₑ": 3.8, "hole_masses_by_direction_mₑ": {"at 4° from c": 2.6, "along b": 3.0, "at 4° from the normal to the bc plane": 11}, "hole_density_of_states_mass_mₑ": 4.1, "effective_density_of_valence_states_at_300_K_per_cm3": 2.1e+20, "distance_to_the_next_valence_band_of_its_spin_eV": 0.05}, "structure": {"cell": {"a": 12.024, "b": 6.797, "c": 7.08, "beta": 123.31}, "sites": [["Cu", "2a", 0, 0, 0], ["Ac", "4i", 0.2614, 0, 0.7839], ["U", "2d", 0, 0.5, 0.5], ["S", "4i", 0.249, 0, 0.3534], ["S", "8j", 0.056, 0.2425, 0.8132]], "relaxed_in": "r²SCAN", "starting_structure": "a calculated one from the Alexandria database"}, "ground_state": {"method": "r²SCAN", "program": "dft", "energy_above_hull_meV_per_atom": 101, "magnetic_order": "antiferromagnetic"}, "notes_on_the_results": {"notes": ["The gap of these bands, 0.93 eV, is well under HSE06's, 1.78, so their edges may be other states than the real ones, or have other shapes.", "The magnetic cell is twice as large as the crystal's primitive cell. That folds the bands, so the next band can be the same one, brought from another wavevector."], "on_the_method": {"known_error": "We have no test on magnets or on bands as narrow as its electrons' and holes', whose masses depend strongly on the functional, and whose real carriers often hop as small polarons."}}, "run_times": {"this_property": ["r²SCAN single point with band energies, 5 runs (20 atoms, 90 k-points, spin-polarised): from 3.3 min (bands at 56 k-points) to 6.5 min (bands at 265 k-points) on 16 vCPUs (Intel Xeon), summing to 26 min.", "BoltzTraP2, band interpolation and Boltzmann transport (20 atoms, 18 bands, 575 irreducible k-points): 7 s on 4 vCPUs (Intel Xeon).", "Together these used 7.0 vCPU-hours."]}}